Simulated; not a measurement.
{"step": "OH* → H* + O*", "covered_by": "O*, 12 in the cell, or 11.8 a nm²", "face": "Ru(0001)", "about": "Part of a network of reactions for the thermal atomic layer deposition of Ru on itself. The slab was cut from the crystal at rev-vdW-DF2's lattice (a = 2.711, c = 4.276 Å), and is 6.4 Å thick, with its lowest 50% of atoms held. In rev-vdW-DF2's tests of this slab with Cl, CO and an adatom, a finer k-mesh than the energies' moved an energy of adsorption by up to 0.01 eV (0.5%), a wider cell (where the site was the same) by 0.01 eV (0.6%), and more held layers by 0.07 eV (3.3%), where the percentages are of those energies' mean size.", "method": "Plane-wave PAW DFT in our DFT code. rev-vdW-DF2 made the structures and vibrations, from starts that learned potentials proposed, and r²SCAN+rVV10, optB88-vdW and RPBE are single points on those structures. optB88-vdW is close kin to rev-vdW-DF2, so their agreement shows little. RPBE has no dispersion, so it binds large fragments too weakly, to the slab and to each other. A star marks what is adsorbed. Energies are electronic, with no zero-point energy unless they say so. PET-MAD ran with D3 dispersion. The slab is Ru64, with its lowest 32 atoms held, in a cell of 1.02 nm² by 22.5 Å, with a dipole correction. Its k-mesh is 2×2 shifted for structures and 3×3 shifted for energies, which are extrapolated from a Gaussian smearing of 0.2 eV. Each energy had a search for lower electronic states. rev-vdW-DF2's also tested for a magnet, and the other methods have spin only where it found one. In a bond or a structure the slab's atoms are marked (s) and the layer's (l), and z is from the slab's highest atom under the layer alone. Atoms count as bonded within 1.22 times the sum of their covalent radii plus 0.1 Å, and hollows of different stacking aren't told apart. Wavenumbers are with the slab held still, so by the reduced mass the stretch of a bond to one of its atoms is too low, by up to about half where that atom is much the lighter. The layer is held still too, so the stretch of a heavy atom's bond to one of its light atoms can be several times too low. The layer's copies are spectators, and whatever the equation names is added to them. Every structure has that same count, which stay whole on the slab but are arranged anew, and its energy is taken against the layer alone, as its own search arranged it, which needn't be the lowest way. What is added can squeeze the spectators into the rest of a small cell, which can cost more than on a wide face at this coverage. Only a metal atom that is added, bare or in a complex, may bond to spectators, and not if one of its ligands is their like. Any other bond to one counts as another species, and so as another step. Whether such a layer would form, or last at a process's temperature, isn't tested here. Each reactant and product is at its lowest found, in a cell of its own with the whole layer.", "the_layer_alone_in_rev-vdW-DF2": {"copies_by_their_bonds": {"O to 3 Ru": 12}}, "search": "The learned potential PET-MAD began 18 scans and 40 guesses with the bonds half made, tried tops in 112 further arrangements of the spectators, and refined the lowest. DFT tried 3 of its lowest paths, and a lower one may exist. Moves between sites, of the spectators too, are taken to be faster than the step.", "known_errors": ["Against 15 barriers of small molecules on Ru, Rh, Ir and NiAl, derived from measurements (three are those of functionals that match molecular beams, one of them RPBE), the mean absolute error was 0.41 eV (46% of the mean size) in rev-vdW-DF2, 0.50 (55%) in r²SCAN+rVV10, 0.35 (39%) in optB88-vdW and 0.16 (18%) in RPBE. On average rev-vdW-DF2 put the 7 from the gas 0.56 eV (77%) too low, the 5 splittings on the surface 0.29 eV (31%) too low and the 3 recombinations 0.28 eV (22%) too high. In rev-vdW-DF2, 29 differences between them of over 0.2 eV (0.87 on average) were 58% off, and 86% had the right sign. So rev-vdW-DF2 missed our pass mark (0.2 eV and 25%, with differences under 50% off and 85% right in sign). RPBE met it. Trends between faces are barely tested. No measured case had a halogen, a precursor or a large ligand, or was on Mo or a silicide.", "That check is of clean faces. Among spectators only two values were checked, water's binding among O on Ru and CO's barrier to burning among O on Rh (with 0.44 of a layer, against the measured 0.5), and the mean absolute error was 0.18 eV (20% of the mean size) in rev-vdW-DF2, 0.33 (37%) in r²SCAN+rVV10, 0.18 (21%) in optB88-vdW and 0.27 (30%) in RPBE. These are too few for a pass.", "A lower arrangement may exist. A fragment that is no step's reactant has seldom had such a start.", "Of 161 random states and tops on covered faces, a search twice as long from another seed found one lower by over 0.1 eV for 29 (18%), by 1.12 eV at most, and only a higher one for 25. It found one for 1 of the 2 that had none.", "In 14 random cases with no spin in the narrower cells, VASP's r²SCAN+rVV10 gave the saddles' heights over their two ends within 0.008 eV of this program's on average (1.0% of their mean size), and 0.04 eV at worst."], "outcome": "The top is a saddle that was converged on DFT's forces, with a negative curvature along its mode. DFT relaxations from its two sides gave the structures before and after it. Those could stop at 0.05 eV/Å, so either may be a shelf and no true minimum.", "top_above_the_reactants_eV": {"covered": {"rev-vdW-DF2": 1.37, "r²SCAN+rVV10": 1.52, "optB88-vdW": 1.42, "RPBE": 1.42, "range": "0.15 eV, 10% of their mean size (0.15 eV without RPBE)"}, "clean": {"rev-vdW-DF2": 0.91, "r²SCAN+rVV10": 0.96, "optB88-vdW": 0.94, "RPBE": 0.95}}, "top_above_the_products_eV": {"covered": {"rev-vdW-DF2": 0.98, "r²SCAN+rVV10": 1.18, "optB88-vdW": 0.92, "RPBE": 0.87, "range": "0.31 eV, 31% of their mean size (0.26 eV without RPBE)"}, "clean": {"rev-vdW-DF2": 1.64, "r²SCAN+rVV10": 1.77, "optB88-vdW": 1.64, "RPBE": 1.62}}, "reaction_energy_eV": {"covered": {"rev-vdW-DF2": 0.39, "r²SCAN+rVV10": 0.34, "optB88-vdW": 0.49, "RPBE": 0.55, "range": "0.21 eV, 47% of their mean size (0.15 eV without RPBE)", "signs": "agree"}, "clean": {"rev-vdW-DF2": -0.73, "r²SCAN+rVV10": -0.81, "optB88-vdW": -0.7, "RPBE": -0.67}}, "rise_of_the_top_from_the_clean_face_eV": {"rev-vdW-DF2": 1.01, "r²SCAN+rVV10": 1.13, "optB88-vdW": 0.99, "RPBE": 0.91, "range": "0.22 eV, 22% of their mean size (0.14 eV without RPBE)", "signs": "agree"}, "rates": {"about": "By transition-state theory, at kT/h over the highest in free energy of the top and the two sides, with no tunnelling, diffusion or count of equivalent paths. Where two fragments meet, a constant is per site, and is to be multiplied by both coverages. The adsorbate's atoms vibrate harmonically on a rigid slab, with imaginary modes and those under 50 cm⁻¹ raised to that, which understates the entropy of what is loosely bound. They leave out the layer's own vibrations and the entropy of its arrangements.", "°C": [200, 300, 400], "forward": {"rev-vdW-DF2_zero_point_change_to_the_top_eV": -0.18, "rev-vdW-DF2_prefactor_over_the_top_at_300_°C_per_s": "6.2e+12", "log10_rate_constant_per_s": {"rev-vdW-DF2": [0.0, 2.3, 3.9], "r²SCAN+rVV10": [-1.5, 1.0, 2.8], "optB88-vdW": [-0.4, 1.9, 3.6], "RPBE": [-0.5, 1.9, 3.5], "range": [1.5, 1.3, 1.1], "range_without_RPBE": [1.5, 1.3, 1.1]}}, "backward": {"rev-vdW-DF2_zero_point_change_to_the_top_eV": -0.06, "rev-vdW-DF2_prefactor_over_the_top_at_300_°C_per_s": "1.2e+13", "log10_rate_constant_per_s": {"rev-vdW-DF2": [3.2, 5.0, 6.2], "r²SCAN+rVV10": [1.1, 3.2, 4.8], "optB88-vdW": [3.8, 5.5, 6.7], "RPBE": [4.4, 6.0, 7.1], "range": [3.3, 2.8, 2.3], "range_without_RPBE": [2.7, 2.3, 1.9]}}}, "in_rev-vdW-DF2": {"apart": {"OH*": "O to 2 Ru", "H*": "H to 3 Ru", "O*": "O to 3 Ru"}, "along_the_path": {"before": {"eV_against_the_top_on_the_structures_mesh": -1.39, "parting_O1–H2_Å": 0.98, "bonded": "O to 2 Ru"}, "top": {"eV_against_the_top_on_the_structures_mesh": 0.0, "parting_O1–H2_Å": 1.43, "bonded": "O to 2 Ru; H to 1 Ru"}, "after": {"eV_against_the_top_on_the_structures_mesh": -0.57, "parting_O1–H2_Å": 2.13, "bonded": "O to 3 Ru; H to 1 Ru"}}, "at_the_top": {"bonds_to_the_slab_Å": {"O1–Ru(s)": [2.03, 2.03], "H2–Ru(s)": [1.8]}, "bader_charge_e": -0.57, "bader_charges_e": {"O1": -0.77, "H2": 0.19}, "work_function_eV": {"the_layer_alone": 6.48, "with_it": 6.6}, "wavenumbers_cm-1": "1232i 276 366 560 803 1090", "to_the_nearest_spectators_Å": ["H2–O(l) 2.51", "H2–O(l) 2.51", "O1–O(l) 2.85"], "structure_Å": "O1 0.00 0.00 1.46; H2 0.00 1.43 1.37; Ru(s) -1.28 0.31 -0.08; Ru(s) 1.27 0.31 -0.08; Ru(s) 0.00 2.66 0.06; O(l) -1.38 3.52 1.23; O(l) 1.38 3.52 1.23; O(l) 2.62 1.08 1.16"}}, "run_times": ["a search for a fragment's layers with the learned potential PET-MAD (82 atoms): 707 s on 16 vCPUs (AMD EPYC).", "anneals by molecular dynamics, and relaxations with a learned potential, and not DFT (76 atoms): 113 s on one shared H100.", "relaxations with a learned potential, and not DFT (76 atoms): 1 s on one shared H100.", "rev-vdW-DF2 relaxation of a slab in our DFT code, 5 runs (76 atoms): 34 to 56 s each on 16 vCPUs (AMD EPYC).", "rev-vdW-DF2 single point on a slab in our DFT code, with a search for lower electronic states, 3 runs (76 to 78 atoms): 17 to 235 s each on 16 vCPUs (AMD EPYC).", "a search for a fragment's poses with the learned potential PET-MAD (66 atoms): 71 s on 16 vCPUs (AMD EPYC).", "a search for a step's saddles with the learned potential PET-MAD, 2 runs (66 to 78 atoms): 561 to 954 s each on 16 vCPUs (AMD EPYC).", "a search for a fragment's poses among spectators with the learned potential PET-MAD (78 atoms): 89 s on 16 vCPUs (AMD EPYC).", "rev-vdW-DF2 search for a saddle and its ends in our DFT code, with the learned potential PET-MAD choosing the steps (78 atoms): 469 s on 16 vCPUs (AMD EPYC).", "r²SCAN+rVV10 single point on a slab in our DFT code, with a search for lower electronic states, 2 runs (76 to 78 atoms): 113 to 132 s each on 16 vCPUs (AMD EPYC).", "optB88-vdW single point on a slab in our DFT code, with a search for lower electronic states, 2 runs (76 to 78 atoms): 37 to 44 s each on 16 vCPUs (AMD EPYC).", "RPBE single point on a slab in our DFT code, with a search for lower electronic states, 2 runs (76 to 78 atoms): 33 to 38 s each on 16 vCPUs (AMD EPYC).", "rev-vdW-DF2 force constants of an adsorbate by finite differences in our DFT code (78 atoms): 125 s on 16 vCPUs (AMD EPYC)."]}